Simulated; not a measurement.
{"formula": "Sb2Te", "space_group": "P-3m1", "property": "relaxed structure and formation energy", "method": {"name": "r²SCAN+rVV10", "program": "dft", "known_error": "On layered crystals in our tests, it missed measured formation enthalpies by 0.08 eV per atom and volumes by 1.9% on average. Its competing phases and elements may have used one too. Put on one zero, their energies agreed within 0.13 meV per atom in nine of ten, but about one magnetic run in fifty ended in another state."}, "notes": ["A learned potential took the relaxation's first steps, and DFT finished it. No distortion of lower symmetry was looked for, except any that an order of spins or orbitals brings, so the crystal may be unstable against one.", "The values with spin–orbit coupling rest on a further run, with no atom moved. All the others leave it out.", "The hull is built from a list of measured and predicted phases of these elements, in the same method. Most of those were relaxed by a learned potential and then loosely by DFT, which in a few left the potential's cell as it was.", "A label such as Sb1 counts that element's sites, in the structure's order.", "The formation energy is relative to rhombohedral Sb and trigonal Te."], "caution": "Some of these results are doubtful; see the notes after them.", "values": {"formation_energy_eV_per_atom": -0.067, "energy_above_hull_meV_per_atom": 6, "cohesive_energy_eV_per_atom": 2.77, "band_gap_eV": 0.0, "states_at_fermi_level_per_eV_per_atom": 0.05, "unenhanced_sommerfeld_coefficient_mJ_per_K2_per_mol_of_atoms": 0.12, "density_g_per_cm3": 6.46, "volume_Å3_per_atom": 31.79, "magnetic_order": "none", "formation_energy_with_spin_orbit_eV_per_atom": -0.062, "band_gap_with_spin_orbit_eV": 0.0, "states_at_fermi_level_with_spin_orbit_per_eV_per_atom": 0.04, "dimensions_of_bonding": 2, "is_polar": false, "nearest_neighbours_Å": {"Sb–Sb": 2.92, "Sb–Te": 3.01}, "neighbours": {"Sb1": "3 Sb at 2.92 Å and 3 Te at 3.57 Å", "Sb2": "6 Te (3 at 3.01 and 3 at 3.17 Å) [SbTe₆ octahedron]", "Sb3": "6 Sb (3 at 2.92 and 3 at 3.41 Å) [octahedron, uneven bonds, angles 78 to 95°]", "Te1": "6 Sb at 3.17 Å [TeSb₆ octahedron, angles 86 to 94°]", "Te2": "6 Sb (3 at 3.01 and 3 at 3.57 Å)"}, "lowest_mixture_of_other_formulas": [{"formula": "Sb8Te9", "space_group": "R-3m", "share_of_atoms": 0.63, "formation_energy_eV_per_atom": -0.115}, {"formula": "Sb", "share_of_atoms": 0.37}], "energy_above_that_mixture_meV_per_atom": 6}, "structure": {"cell": {"a": 4.31, "c": 17.787}, "sites": [["Sb", "2c", 0, 0, 0.3489], ["Sb", "2d", "1/3", "2/3", 0.11], ["Sb", "2d", "1/3", "2/3", 0.4343], ["Te", "1a", 0, 0, 0], ["Te", "2d", "1/3", "2/3", 0.7948]], "relaxed_in": "r²SCAN+rVV10", "before_relaxation": {"source": "a calculated one from the Materials Project", "space_group": "P-3m1", "cell": {"a": 4.322, "c": 18.284}, "sites": [["Sb", "2c", 0, 0, 0.3504], ["Sb", "2d", "1/3", "2/3", 0.1077], ["Sb", "2d", "1/3", "2/3", 0.4338], ["Te", "1a", 0, 0, 0], ["Te", "2d", "1/3", "2/3", 0.7998]]}}, "notes_on_the_results": {"notes": ["The states at the Fermi level are averaged over about 0.1 eV. Its bands overlap so little that this average may be what gives it most of them, so they and the Sommerfeld coefficient are only rough.", "Through its 3 Te, Sb1 shares edges with 3 Sb, and corners with 9 Sb (Sb–Te–Sb 74 to 168°). Through its 6 Te, Sb2 shares edges with 12 Sb, and corners with 6 Sb (Sb–Te–Sb 168 to 180°).", "The strongest bonds, judged by their lengths, form layers, and the shortest contact between those is Sb–Sb at 3.41 Å.", "Learned potentials relaxed some other structures of this formula and put them higher, and DFT didn't calculate them. The nearest is in space group I4_1/amd, and is estimated to lie about 75 meV per atom higher.", "The relaxed crystal is itself among the listed phases, one from the Materials Project, and the Materials Project or the COD lists a sample in its space group.", "No moments survive from a start with parallel spins.", "It has no gap, as the valence and conduction bands overlap, by at least 0.12 eV.", "With spin–orbit coupling any gap is at most 0.01 eV.", "Its bands, in r²SCAN+rVV10, touch or overlap only slightly, and that functional can close a real gap."]}, "run_times": {"relaxation_and_ground_state": ["r²SCAN+rVV10 single point, 3 runs (9 atoms): from 9 s (36 k-points, spin-polarised) to 16 s (72 k-points, spin-polarised, light settings) on 4 vCPUs, summing to 36 s.", "r²SCAN+rVV10 relaxation, 3 runs (9 atoms): from 6 s (225 k-points, 2 steps) to 17 s (225 k-points, 8 steps) on 16 vCPUs (AMD EPYC), summing to 34 s.", "r²SCAN+rVV10 single point with band energies, 3 runs (9 atoms, 98 k-points): from 7 s (bands at 64 k-points) to 17 s (bands at 311 k-points) on 16 vCPUs (AMD EPYC), summing to 32 s.", "r²SCAN+rVV10 single point with band energies (9 atoms, 98 k-points, bands at 35 k-points): 18 s on 4 vCPUs (Intel Xeon).", "r²SCAN+rVV10 single point with density of states (9 atoms, 98 k-points, 784-point k-mesh for the density of states): 9 s on 16 vCPUs (AMD EPYC).", "r²SCAN+rVV10+SOC single point with density of states (9 atoms, 98 k-points, 784-point k-mesh for the density of states): 93 s on 16 vCPUs (AMD EPYC).", "r²SCAN+rVV10+SOC single point with band energies (9 atoms, 98 k-points, bands at 9 k-points): 11 s on 16 vCPUs (AMD EPYC).", "Together these used 51 vCPU-minutes."]}}